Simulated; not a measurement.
{"formula": "Mn3CoPt12", "space_group": "P4/mmm", "property": "magnetic moments under pressure", "method": {"name": "r²SCAN, from cells of slightly less and more volume with the shape and atoms relaxed, at 0 K", "program": "dft", "known_error": "In our tests of r²SCAN on three strongly magnetic metals, the net moment's fall with pressure was within 12% of the measured one in two of them, but three times too small in YFe₂, and in 29 crystals whose d ln m/d ln V was 1 or more, another meta-GGA found no magnetic order in half, and typically differed by a factor of two in the rest."}, "notes": ["The values leave out spin–orbit coupling.", "The remaining notes are on the crystal's structure and ground state.", "r²SCAN puts the magnetic metals Cr, Fe and Co too low in energy beside many of their compounds, so one that has been made can seem unstable, most of all where that element is among its competing phases.", "r²SCAN can give a metal moments that are too large, or that the real one lacks, and can choose the wrong order."], "structure": {"cell": {"a": 3.895, "c": 15.651}, "sites": [["Mn", "1a", 0, 0, 0], ["Mn", "2g", 0, 0, 0.2502], ["Co", "1b", 0, 0, 0.5], ["Pt", "1c", 0.5, 0.5, 0], ["Pt", "1d", 0.5, 0.5, 0.5], ["Pt", "2h", 0.5, 0.5, 0.2514], ["Pt", "4i", 0, 0.5, 0.1255], ["Pt", "4i", 0, 0.5, 0.3773]], "relaxed_in": "r²SCAN", "starting_structure": "a calculated one from the Alexandria database"}, "values": {"log_moment_slope_with_log_volume": 0.37, "hydrostatic_bulk_modulus_GPa": 232}, "ground_state": {"method": "r²SCAN", "program": "dft", "energy_above_hull_meV_per_atom": 3, "magnetic_order": "ferromagnetic"}, "notes_on_the_results": {"notes": ["With 2% less and more volume (steps of 0.02 in ln V), and the shape and atoms relaxed, in the same magnetic order, the pressure changes by +4.88 and −4.39 GPa, which is a bulk modulus of 232 GPa. Each 1% of volume changes a by 0.33% and c by 0.34%.", "The integral of the spin density's size, which is 1.16 μB per atom, changes by −0.74% when squeezed and by +0.75% when stretched, so d ln m/d ln V is 0.37. The net moment changes by −0.121 and +0.122 μB per formula unit."]}, "run_times": {"this_property": ["r²SCAN relaxation in a fixed cell, 7 runs (16 atoms, 392 k-points, spin-polarised): from 32 s to 97 s (both of those: 2 steps) on 16 vCPUs, summing to 7.7 min."]}}